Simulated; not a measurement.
{"formula": "K3AsO3Se", "space_group": "P2_1/m", "property": "spin–orbit splittings at the band edges", "method": {"name": "r²SCAN with spin–orbit coupling", "program": "dft", "known_error": "In our tests on 11 semiconductors with no atom heavier than tellurium, r²SCAN's split-off energies were typically 5% under the measured ones (in Carrier and Wei, arXiv:cond-mat/0403409), while its gaps are usually too narrow, and its spin splittings have had only one test against measurement (Sakano et al., arXiv:1205.3005)."}, "notes": ["The bands, and so the gap, were made self-consistent with spin–orbit coupling, with no atom moved.", "The crystal has an inversion, which with time reversal keeps every level twofold, so no band's spins are split.", "Coordinates of k are in the reciprocal axes of the conventional cell.", "The remaining notes are on the crystal's structure and ground state.", "The gap in r²SCAN is typically 20 to 30% too narrow, by our tests."], "structure": {"cell": {"a": 6.854, "b": 5.938, "c": 8.955, "beta": 104.73}, "sites": [["K", "2e", 0.1766, 0.25, 0.0317], ["K", "2e", 0.2778, 0.25, 0.4822], ["K", "2e", 0.7476, 0.25, 0.2399], ["As", "2e", 0.8057, 0.25, 0.7103], ["O", "2e", 0.6941, 0.25, 0.519], ["O", "4f", 0.052, 0.5168, 0.2381], ["Se", "2e", 0.5566, 0.25, 0.8479]], "relaxed_in": "r²SCAN", "starting_structure": "a guess, made by putting other elements into another crystal's structure, and relaxing or resizing it with learned potentials"}, "values": {"r²SCAN_gap_without_the_coupling_eV": 3.35, "r²SCAN_gap_with_the_coupling_eV": 3.33, "valence_top_at": "zone-boundary point k = (0, 0, 0.5)", "conduction_bottom_at": "Γ", "valence_spin_splitting_meV": 0, "valence_spin_splitting_coefficient_α_eV_Å": 0, "conduction_spin_splitting_meV": 0, "conduction_spin_splitting_coefficient_α_eV_Å": 0}, "ground_state": {"method": "r²SCAN", "program": "dft", "energy_above_hull_meV_per_atom": 0, "magnetic_order": "none"}, "notes_on_the_results": {"notes": ["Without the coupling, neither edge is a threefold level that lies clear of the other bands, so no split-off energy is given."]}, "run_times": {"this_property": ["r²SCAN+SOC single point with band energies (16 atoms, 36 k-points, with a search for the band edges over many further k-points): 24 s on 16 vCPUs (Intel Xeon)."]}}